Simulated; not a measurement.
{"step": "Rh(CH2CHCH2)(CO)2* + O* → Rh(CH2CHCH2)(CO)* + CO2*", "covered_by": "O*, 8 in the cell, or 7.9 a nm²", "face": "Rh(111)", "about": "Part of a network of reactions for the thermal atomic layer deposition of Rh on itself. The slab was cut from the crystal at rev-vdW-DF2's lattice (a = 3.811 Å), and is 6.6 Å thick, with its lowest 50% of atoms held. In rev-vdW-DF2's tests of this slab with Cl, CO and an adatom, a finer k-mesh than the energies' moved an energy of adsorption by up to 0.01 eV (0.6%), a wider cell (where the site was the same) by 0.04 eV (2.1%), and more held layers by 0.06 eV (3.0%), where the percentages are of those energies' mean size. The clean slab has no moment in rev-vdW-DF2, but r²SCAN+rVV10 has a magnetic state that is 3 meV an atom lower, which isn't used.", "method": "Plane-wave PAW DFT in our DFT code. rev-vdW-DF2 made the structures and vibrations, from starts that learned potentials proposed, and r²SCAN+rVV10, optB88-vdW and RPBE are single points on those structures. optB88-vdW is close kin to rev-vdW-DF2, so their agreement shows little. RPBE has no dispersion, so it binds large fragments too weakly, to the slab and to each other. A star marks what is adsorbed. Energies are electronic, with no zero-point energy unless they say so. PET-MAD ran with D3 dispersion. The slab is Rh64, with its lowest 32 atoms held, in a cell of 1.01 nm² by 25 Å, with a dipole correction. Its k-mesh is 2×2 shifted for structures and 3×3 shifted for energies, which are extrapolated from a Gaussian smearing of 0.2 eV. Each energy had a search for lower electronic states. rev-vdW-DF2's also tested for a magnet, and the other methods have spin only where it found one. In a bond or a structure the slab's atoms are marked (s) and the layer's (l), and z is from the slab's highest atom under the layer alone. Atoms count as bonded within 1.22 times the sum of their covalent radii plus 0.1 Å, and hollows of different stacking aren't told apart. Wavenumbers are with the slab held still, so by the reduced mass the stretch of a bond to one of its atoms is too low, by up to about half where that atom is much the lighter. The layer is held still too, so the stretch of a heavy atom's bond to one of its light atoms can be several times too low. The layer's copies are spectators, and whatever the equation names is added to them. Every structure has that same count, which stay whole on the slab but are arranged anew, and its energy is taken against the layer alone, as its own search arranged it, which needn't be the lowest way. What is added can squeeze the spectators into the rest of a small cell, which can cost more than on a wide face at this coverage. Only a metal atom that is added, bare or in a complex, may bond to spectators, and not if one of its ligands is their like. Any other bond to one counts as another species, and so as another step. Whether such a layer would form, or last at a process's temperature, isn't tested here. Each reactant and product is at its lowest found, in a cell of its own with the whole layer. But Rh(CH2CHCH2)(CO)2* was sought by landing the free molecule, so a lower form may lie behind a barrier. A path may pass through such a form, and the values still count from the given one.", "the_layer_alone_in_rev-vdW-DF2": {"copies_by_their_bonds": {"O to 3 Rh": 8}}, "search": "The learned potential PET-MAD began 18 scans and 40 guesses with the bonds half made, tried tops in 64 further arrangements of the spectators, and refined the lowest. DFT tried 3 of its lowest paths, and a lower one may exist. Moves between sites, of the spectators too, are taken to be faster than the step.", "known_errors": ["Against 15 barriers of small molecules on Ru, Rh, Ir and NiAl, derived from measurements (three are those of functionals that match molecular beams, one of them RPBE), the mean absolute error was 0.41 eV (46% of the mean size) in rev-vdW-DF2, 0.50 (55%) in r²SCAN+rVV10, 0.35 (39%) in optB88-vdW and 0.16 (18%) in RPBE. On average rev-vdW-DF2 put the 7 from the gas 0.56 eV (77%) too low, the 5 splittings on the surface 0.29 eV (31%) too low and the 3 recombinations 0.28 eV (22%) too high. In rev-vdW-DF2, 29 differences between them of over 0.2 eV (0.87 on average) were 58% off, and 86% had the right sign. So rev-vdW-DF2 missed our pass mark (0.2 eV and 25%, with differences under 50% off and 85% right in sign). RPBE met it. Trends between faces are barely tested. No measured case had a halogen, a precursor or a large ligand, or was on Mo or a silicide.", "In all 26 whole reactions that were checked against tabulated enthalpies (of metal halides, carbonyls and RuO₄), all four methods put the way from the gaseous precursor to the film too far uphill, by a mean 1.6 to 1.9 eV a molecule (47% to 57% of the mean size). Their spread doesn't show this error, and how it's shared among the steps is unknown.", "That check is of clean faces. Among spectators only two values were checked, water's binding among O on Ru and CO's barrier to burning among O on Rh (with 0.44 of a layer, against the measured 0.5), and the mean absolute error was 0.18 eV (20% of the mean size) in rev-vdW-DF2, 0.33 (37%) in r²SCAN+rVV10, 0.18 (21%) in optB88-vdW and 0.27 (30%) in RPBE. These are too few for a pass.", "A lower arrangement may exist. A fragment that is no step's reactant has seldom had such a start.", "Of 161 random states and tops on covered faces, a search twice as long from another seed found one lower by over 0.1 eV for 29 (18%), by 1.12 eV at most, and only a higher one for 25. It found one for 1 of the 2 that had none.", "In 14 random cases with no spin in the narrower cells, VASP's r²SCAN+rVV10 gave the saddles' heights over their two ends within 0.008 eV of this program's on average (1.0% of their mean size), and 0.04 eV at worst."], "outcome": "The top is a saddle that was converged on DFT's forces, with a negative curvature along its mode. DFT relaxations from its two sides gave the structures before and after it. Those could stop at 0.05 eV/Å, so either may be a shelf and no true minimum.", "top_above_the_reactants_eV": {"covered": {"r²SCAN+rVV10": 1.48, "optB88-vdW": 1.34, "RPBE": 1.38}}, "rates": {"about": "By transition-state theory, at kT/h over the highest in free energy of the top and the two sides, with no tunnelling, diffusion or count of equivalent paths. Where two fragments meet, a constant is per site, and is to be multiplied by both coverages. The adsorbate's atoms vibrate harmonically on a rigid slab, with imaginary modes and those under 50 cm⁻¹ raised to that, which understates the entropy of what is loosely bound. They leave out the layer's own vibrations and the entropy of its arrangements. The products apart have no energy here, so no rise to them is counted.", "°C": [200, 300, 400], "forward": {"rev-vdW-DF2_zero_point_change_to_the_top_eV": -0.03, "rev-vdW-DF2_prefactor_over_the_top_at_300_°C_per_s": "8.7e+12", "log10_rate_constant_per_s": {"rev-vdW-DF2": [-0.9, 1.6, 3.3], "r²SCAN+rVV10": [-2.5, 0.2, 2.1], "optB88-vdW": [-1.1, 1.4, 3.2], "RPBE": [-1.4, 1.1, 2.9], "range": [1.6, 1.4, 1.2], "range_without_RPBE": [1.6, 1.4, 1.2]}}}, "in_rev-vdW-DF2": {"apart": {"Rh(CH2CHCH2)(CO)2*": "Rh to 3 Rh; C to 1 Rh (×2)", "O*": "O to 3 Rh"}, "along_the_path": {"before": {"eV_against_the_top_on_the_structures_mesh": -1.1, "parting_Rh1–C10_Å": 2.01, "forming_C10–O14_Å": 3.15, "bonded": "Rh to 3 Rh; C to 1 Rh (×2); O to 3 Rh"}, "top": {"eV_against_the_top_on_the_structures_mesh": 0.0, "parting_Rh1–C10_Å": 2.09, "forming_C10–O14_Å": 1.84, "bonded": "Rh to 3 Rh; C to 1 Rh (×2); O to 2 Rh"}, "after": {"eV_against_the_top_on_the_structures_mesh": -1.75, "parting_Rh1–C10_Å": 5.63, "forming_C10–O14_Å": 1.17, "bonded": "Rh to 3 Rh; C to 1 Rh"}}, "at_the_top": {"bonds_to_the_slab_Å": {"Rh1–Rh(s)": [2.65, 2.67, 2.72], "C10–Rh(s)": [2.12], "C12–Rh(s)": [2.06], "O14–Rh(s)": [1.99, 2.03]}, "own_bonds_Å": {"Rh1–C2": 2.25, "Rh1–C5": 2.17, "C2–C5": 1.41, "Rh1–C7": 2.23, "C5–C7": 1.41, "Rh1–C10": 2.09, "C10–O11": 1.18, "Rh1–C12": 1.98, "C12–O13": 1.17}, "bader_charge_e": -0.43, "bader_charges_e": {"Rh1": 0.39, "C2": -0.08, "C5": -0.06, "C7": -0.11, "C10": 0.99, "O11": -1.08, "C12": 0.87, "O13": -1.07, "O14": -0.68}, "work_function_eV": {"the_layer_alone": 6.42, "with_it": 5.51}, "wavenumbers_cm-1": "365i 60 64 80 88 113 130 157 166 214 229 281 289 328 352 365 368 410 411 425 463 502 580 737 770 908 934 954 969 1018 1197 1221 1385 1461 1493 1756 1854 3045 3054 3058 3142 3155", "to_the_nearest_spectators_Å": ["H9–O(l) 2.48", "O14–O(l) 2.76", "O14–O(l) 2.88"]}}, "notes": ["The clean face's top is no saddle."], "run_times": ["a search for a fragment's layers with the learned potential PET-MAD (84 atoms): 712 s on 16 vCPUs (AMD EPYC).", "anneals by molecular dynamics, and relaxations with a learned potential, and not DFT (72 atoms): 113 s on one shared H100.", "relaxations with a learned potential, and not DFT (72 atoms): 1 s on one shared H100.", "rev-vdW-DF2 relaxation of a slab in our DFT code, 5 runs (72 atoms): 29 to 110 s each on 16 vCPUs (AMD EPYC, Intel Xeon).", "rev-vdW-DF2 single point on a slab in our DFT code, with a search for lower electronic states, 4 runs (72 to 86 atoms): 44 to 364 s each on 16 vCPUs (AMD EPYC, Intel Xeon).", "a search for a fragment's poses with the learned potential PET-MAD (77 atoms): 1,433 s on 16 vCPUs (AMD EPYC).", "a search for a step's saddles with the learned potential PET-MAD, 2 runs (78 to 86 atoms): 1,956 to 4,421 s each on 16 vCPUs (AMD EPYC, Intel Xeon).", "a search for a fragment's poses among spectators with the learned potential PET-MAD (85 atoms): 994 s on 16 vCPUs (AMD EPYC).", "rev-vdW-DF2 search for a saddle and its ends in our DFT code, with the learned potential PET-MAD choosing the steps (86 atoms): 4,222 s on 16 vCPUs (AMD EPYC).", "r²SCAN+rVV10 single point on a slab in our DFT code, with a search for lower electronic states, 2 runs (72 to 86 atoms): 161 to 417 s each on 16 vCPUs (AMD EPYC, Intel Xeon).", "optB88-vdW single point on a slab in our DFT code, with a search for lower electronic states, 2 runs (72 to 86 atoms): 57 to 133 s each on 16 vCPUs (Intel Xeon).", "RPBE single point on a slab in our DFT code, with a search for lower electronic states, 2 runs (72 to 86 atoms): 35 to 61 s each on 16 vCPUs (AMD EPYC).", "rev-vdW-DF2 force constants of an adsorbate by finite differences in our DFT code, 3 runs (86 atoms): 546 to 781 s each on 16 vCPUs (Intel Xeon)."]}